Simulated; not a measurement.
{"series": "XPS lines: the passivants of one O vacancy (at O142, a vacancy of O) in a stack of amorphous HfO₂ on amorphous InGaZn₄O₇, by the passivant", "what_changes": "the passivant. The atom with the hole differs too, as each member says", "about": "These values are gathered from the members' own records, and the series may have further members that aren't given here. A pair of members is compared in the methods that have both. The methods disagree on it if two put it in opposite orders, each by more than any stated margin, and it's otherwise too close to tell if one is within that margin. Signs are counted likewise. A percentage is null where the mean size is within the margin. Agreement between methods doesn't show that they're right.", "quantities": [{"quantity": "the change that the defect makes in an atom's O 1s binding energy, in eV, with the defect in charge +2", "methods_and_checks": ["XPS binding energies by ΔSCF in VASP 6.6.1, with plane waves to 420 eV and PAW potentials, in the screened hybrid HSE06, the meta-GGA r²SCAN and the GGA PBEsol, each self-consistent. A binding energy is the total energy with one core electron taken from one atom, less the ground state's, with the atoms held. The valence electrons relax about the hole. The hole is spherical and has no spin, and the other core electrons are frozen, so there are no multiplets, spin–orbit splittings, satellites or widths. The structures were relaxed beforehand in our DFT code's HSE06. The runs have the one k-point (¼, ¼, ¼). The electron leaves the cell, and the hole's periodic images are removed by this study's own solution of Komsa and Pasquarello's model, with the layers' calculated optical permittivities. That leaves a lone hole at its nearest interface, with the thick layer on each side going on for ever, and with any layer of under 8.5 Å between them as it is. No layer has free carriers. The defect has the lowest form that a search found near its site, from starts that were built by rule or proposed by learned potentials. It's named as it was built, and its bonds show what it became. Only a few of the added and near atoms have a hole. Most near ones were picked for a bond to an added atom or for the largest change of their potential in our DFT code, so they aren't typical. Each charge has the spin that a search for lower electronic states found in our DFT code, and keeps it with the hole. Of the charges that stayed at the defect, those given are up to three that HSE06 has lowest as the Fermi level crosses the upper half of the gap of amorphous InGaZn₄O₇, with the one at its top, and the neutral one of a bare O vacancy. None under −4 was tried, and those over +4 only for some impurities and added protons. The defect's own images are removed by that model too, with static permittivities, and its cell is lined up with the clean stack at the far atoms. Each binding energy is calculated as a difference from the same line in a gas, and put on an absolute scale by the measured O 1s at 539.9 eV in H₂O (as given in Huang, J. Chem. Theory Comput., 20, 7990, 2024). A shift uses no measured value. The valence edge of amorphous InGaZn₄O₇ is its bulk's, at the layer's middle in the clean stack, in each functional's own bands, and a crystal's includes spin–orbit coupling. Its distance from this cell's last filled level is our DFT code's, with r²SCAN's for PBEsol. A measurement from the Fermi level is higher by that level's height over the edge. Against measurements, this study's HSE06 values (r²SCAN's at metals) were off on average by 0.32 eV (28.4%) in 55 shifts of atoms at interfaces or defects (with the right sign in 50 of the 51 of 0.3 eV or more), 0.33 eV (12.1%) in 16 shifts between layers (with the right sign in 16 of the 16 of 0.3 eV or more) and 0.42 eV (42% of a typical shift of 1 eV) in 38 lines counted from another element's or from a metal's Fermi level. Our marks are 25% with nine right signs in ten for each of the first two groups, and 0.5 eV for the third. By those, the first misses. Without GeO₂'s values, whose miss led us to change Ge's PAW file, the first group was 0.29 eV (26.6%) off, and the first misses. 49 more measured values have no calculated one. A measured peak's assignment to a bonding is itself often inferred, and some were measured on another shell, as Ga's and Ge's 3d. Of the shifts in the first two groups, O's 12 were 0.50 eV (32.1%) off. As a test of the frozen core, HSE06's shifts between gas molecules were set against all-electron ΔSCF in PySCF: O 1s was, on average over 15 shifts, 0.02 eV (1%) off. Each value is one atom's, in one small model, and atoms of one bonding differ by a few tenths of an eV in a glass. The core is frozen but for the hole."], "members": [{"member": "a vacancy of O, with 2 H (built at O142), 0.1 Å into the amorphous InGaZn₄O₇ from interface 1: O116, 3.3 Å from the defect's centre, with bonds to three Zn and one Hf", "note": "With the defect in charge +2, 6 bonds beyond the defect's own atoms have formed or broken, so the changes include a rearrangement of the stack."}, {"member": "a vacancy of O, with 2 H (built at O142), 0.1 Å into the amorphous InGaZn₄O₇ from interface 1: O217, bonded to the added H, with bonds to two Hf, one H and one Zn", "note": "With the defect in charge +2, 6 bonds beyond the defect's own atoms have formed or broken, so the changes include a rearrangement of the stack."}, {"member": "a vacancy of O, with 2 N in place of 2 O beside it (built at O142, O116 and O104), 0.8 Å into the amorphous InGaZn₄O₇ from interface 1: O201, 2.9 Å from the defect's centre, with bonds to two Zn, one Ga and one Hf", "note": "With the defect in charge +2, a neighbouring N has moved into the vacant site; N265 lies 3.1 Å from the site of O104, on which it was put; 27 bonds beyond the defect's own atoms have formed or broken, so the changes include a rearrangement of the stack.", "HSE06": -0.06, "r²SCAN": -0.08, "PBEsol": -0.07}]}, {"quantity": "the change that the defect makes in an atom's Ga 2p binding energy, in eV, with the defect in charge 0", "methods_and_checks": ["XPS binding energies by ΔSCF in VASP 6.6.1, with plane waves to 420 eV and PAW potentials, in the screened hybrid HSE06, the meta-GGA r²SCAN and the GGA PBEsol, each self-consistent. A binding energy is the total energy with one core electron taken from one atom, less the ground state's, with the atoms held. The valence electrons relax about the hole. The hole is spherical and has no spin, and the other core electrons are frozen, so there are no multiplets, spin–orbit splittings, satellites or widths. The structures were relaxed beforehand in our DFT code's HSE06. The runs have the one k-point (¼, ¼, ¼). The electron leaves the cell, and the hole's periodic images are removed by this study's own solution of Komsa and Pasquarello's model, with the layers' calculated optical permittivities. That leaves a lone hole at its nearest interface, with the thick layer on each side going on for ever, and with any layer of under 8.5 Å between them as it is. No layer has free carriers. The defect has the lowest form that a search found near its site, from starts that were built by rule or proposed by learned potentials. It's named as it was built, and its bonds show what it became. Only a few of the added and near atoms have a hole. Most near ones were picked for a bond to an added atom or for the largest change of their potential in our DFT code, so they aren't typical. Each charge has the spin that a search for lower electronic states found in our DFT code, and keeps it with the hole. Of the charges that stayed at the defect, those given are up to three that HSE06 has lowest as the Fermi level crosses the upper half of the gap of amorphous InGaZn₄O₇, with the one at its top, and the neutral one of a bare O vacancy. None under −4 was tried, and those over +4 only for some impurities and added protons. The defect's own images are removed by that model too, with static permittivities, and its cell is lined up with the clean stack at the far atoms. Each binding energy is calculated as a difference from the same line in a gas. A shift uses no measured value. The valence edge of amorphous InGaZn₄O₇ is its bulk's, at the layer's middle in the clean stack, in each functional's own bands, and a crystal's includes spin–orbit coupling. Its distance from this cell's last filled level is our DFT code's, with r²SCAN's for PBEsol. A measurement from the Fermi level is higher by that level's height over the edge. Against measurements, this study's HSE06 values (r²SCAN's at metals) were off on average by 0.32 eV (28.4%) in 55 shifts of atoms at interfaces or defects (with the right sign in 50 of the 51 of 0.3 eV or more), 0.33 eV (12.1%) in 16 shifts between layers (with the right sign in 16 of the 16 of 0.3 eV or more) and 0.42 eV (42% of a typical shift of 1 eV) in 38 lines counted from another element's or from a metal's Fermi level. Our marks are 25% with nine right signs in ten for each of the first two groups, and 0.5 eV for the third. By those, the first misses. Without GeO₂'s values, whose miss led us to change Ge's PAW file, the first group was 0.29 eV (26.6%) off, and the first misses. 49 more measured values have no calculated one. A measured peak's assignment to a bonding is itself often inferred, and some were measured on another shell, as Ga's and Ge's 3d. Of the shifts in the first two groups, Ga's 6 were 0.39 eV (55%) off, too small. As a test of the frozen core, HSE06's shifts between gas molecules were set against all-electron ΔSCF in PySCF: Ga 2p was, on average over 2 shifts, 0.08 eV (5%) too large. Each value is one atom's, in one small model, and atoms of one bonding differ by a few tenths of an eV in a glass. The core is frozen but for the hole."], "members": [{"member": "a vacancy of O, with 2 N in place of 2 O beside it (built at O142, O116 and O104), 1.1 Å into the amorphous InGaZn₄O₇ from interface 1: Ga6, bonded to the added N, with bonds to three O and one N", "note": "With the defect in charge 0, 31 bonds beyond the defect's own atoms have formed or broken, so the changes include a rearrangement of the stack."}, {"member": "a vacancy of O, with NH (built at O142), 1.2 Å into the amorphous InGaZn₄O₇ from interface 1: Ga6, bonded to the added N, with bonds to three O and one N", "HSE06": -0.15, "r²SCAN": -0.14, "PBEsol": -0.13}]}, {"quantity": "the added atom's N 1s binding energy from the valence edge of amorphous InGaZn₄O₇, in eV, with the defect in charge 0", "methods_and_checks": ["XPS binding energies by ΔSCF in VASP 6.6.1, with plane waves to 420 eV and PAW potentials, in the screened hybrid HSE06, the meta-GGA r²SCAN and the GGA PBEsol, each self-consistent. A binding energy is the total energy with one core electron taken from one atom, less the ground state's, with the atoms held. The valence electrons relax about the hole. The hole is spherical and has no spin, and the other core electrons are frozen, so there are no multiplets, spin–orbit splittings, satellites or widths. The structures were relaxed beforehand in our DFT code's HSE06. The runs have the one k-point (¼, ¼, ¼). The electron leaves the cell, and the hole's periodic images are removed by this study's own solution of Komsa and Pasquarello's model, with the layers' calculated optical permittivities. That leaves a lone hole at its nearest interface, with the thick layer on each side going on for ever, and with any layer of under 8.5 Å between them as it is. No layer has free carriers. The defect has the lowest form that a search found near its site, from starts that were built by rule or proposed by learned potentials. It's named as it was built, and its bonds show what it became. Only a few of the added and near atoms have a hole. Most near ones were picked for a bond to an added atom or for the largest change of their potential in our DFT code, so they aren't typical. Each charge has the spin that a search for lower electronic states found in our DFT code, and keeps it with the hole. Of the charges that stayed at the defect, those given are up to three that HSE06 has lowest as the Fermi level crosses the upper half of the gap of amorphous InGaZn₄O₇, with the one at its top, and the neutral one of a bare O vacancy. None under −4 was tried, and those over +4 only for some impurities and added protons. The defect's own images are removed by that model too, with static permittivities, and its cell is lined up with the clean stack at the far atoms. Each binding energy is calculated as a difference from the same line in a gas, and put on an absolute scale by the measured N 1s at 405.56 eV in NH₃ (as given in Huang, J. Chem. Theory Comput., 20, 7990, 2024). A shift uses no measured value. The valence edge of amorphous InGaZn₄O₇ is its bulk's, at the layer's middle in the clean stack, in each functional's own bands, and a crystal's includes spin–orbit coupling. Its distance from this cell's last filled level is our DFT code's, with r²SCAN's for PBEsol. A measurement from the Fermi level is higher by that level's height over the edge. Against measurements, this study's HSE06 values (r²SCAN's at metals) were off on average by 0.32 eV (28.4%) in 55 shifts of atoms at interfaces or defects (with the right sign in 50 of the 51 of 0.3 eV or more), 0.33 eV (12.1%) in 16 shifts between layers (with the right sign in 16 of the 16 of 0.3 eV or more) and 0.42 eV (42% of a typical shift of 1 eV) in 38 lines counted from another element's or from a metal's Fermi level. Our marks are 25% with nine right signs in ten for each of the first two groups, and 0.5 eV for the third. By those, the first misses. Without GeO₂'s values, whose miss led us to change Ge's PAW file, the first group was 0.29 eV (26.6%) off, and the first misses. 49 more measured values have no calculated one. A measured peak's assignment to a bonding is itself often inferred, and some were measured on another shell, as Ga's and Ge's 3d. As a test of the frozen core, HSE06's shifts between gas molecules were set against all-electron ΔSCF in PySCF: N 1s was, on average over 5 shifts, 0.07 eV (2%) off. Each value is one atom's, in one small model, and atoms of one bonding differ by a few tenths of an eV in a glass. The core is frozen but for the hole."], "members": [{"member": "a vacancy of O, with 2 N in place of 2 O beside it (built at O142, O116 and O104), 1.1 Å into the amorphous InGaZn₄O₇ from interface 1: N264, added, with bonds to three Zn and one Hf", "note": "With the defect in charge 0, 31 bonds beyond the defect's own atoms have formed or broken, so the changes include a rearrangement of the stack."}, {"member": "a vacancy of O, with 2 N in place of 2 O beside it (built at O142, O116 and O104), 1.1 Å into the amorphous InGaZn₄O₇ from interface 1: N265, added, with bonds to three Zn and one Ga", "note": "With the defect in charge 0, 31 bonds beyond the defect's own atoms have formed or broken, so the changes include a rearrangement of the stack."}, {"member": "a vacancy of O, with NH (built at O142), 1.2 Å into the amorphous InGaZn₄O₇ from interface 1: N264, added, with bonds to one Ga, one H, one Hf and one Zn", "HSE06": 394.8, "r²SCAN": 395.55, "PBEsol": 395.86}]}, {"quantity": "the change that the defect makes in an atom's O 1s binding energy, in eV, with the defect in charge 0", "methods_and_checks": ["XPS binding energies by ΔSCF in VASP 6.6.1, with plane waves to 420 eV and PAW potentials, in the screened hybrid HSE06, the meta-GGA r²SCAN and the GGA PBEsol, each self-consistent. A binding energy is the total energy with one core electron taken from one atom, less the ground state's, with the atoms held. The valence electrons relax about the hole. The hole is spherical and has no spin, and the other core electrons are frozen, so there are no multiplets, spin–orbit splittings, satellites or widths. The structures were relaxed beforehand in our DFT code's HSE06. The runs have the one k-point (¼, ¼, ¼). The electron leaves the cell, and the hole's periodic images are removed by this study's own solution of Komsa and Pasquarello's model, with the layers' calculated optical permittivities. That leaves a lone hole at its nearest interface, with the thick layer on each side going on for ever, and with any layer of under 8.5 Å between them as it is. No layer has free carriers. The defect has the lowest form that a search found near its site, from starts that were built by rule or proposed by learned potentials. It's named as it was built, and its bonds show what it became. Only a few of the added and near atoms have a hole. Most near ones were picked for a bond to an added atom or for the largest change of their potential in our DFT code, so they aren't typical. Each charge has the spin that a search for lower electronic states found in our DFT code, and keeps it with the hole. Of the charges that stayed at the defect, those given are up to three that HSE06 has lowest as the Fermi level crosses the upper half of the gap of amorphous InGaZn₄O₇, with the one at its top, and the neutral one of a bare O vacancy. None under −4 was tried, and those over +4 only for some impurities and added protons. The defect's own images are removed by that model too, with static permittivities, and its cell is lined up with the clean stack at the far atoms. Each binding energy is calculated as a difference from the same line in a gas, and put on an absolute scale by the measured O 1s at 539.9 eV in H₂O (as given in Huang, J. Chem. Theory Comput., 20, 7990, 2024). A shift uses no measured value. The valence edge of amorphous InGaZn₄O₇ is its bulk's, at the layer's middle in the clean stack, in each functional's own bands, and a crystal's includes spin–orbit coupling. Its distance from this cell's last filled level is our DFT code's, with r²SCAN's for PBEsol. A measurement from the Fermi level is higher by that level's height over the edge. Against measurements, this study's HSE06 values (r²SCAN's at metals) were off on average by 0.32 eV (28.4%) in 55 shifts of atoms at interfaces or defects (with the right sign in 50 of the 51 of 0.3 eV or more), 0.33 eV (12.1%) in 16 shifts between layers (with the right sign in 16 of the 16 of 0.3 eV or more) and 0.42 eV (42% of a typical shift of 1 eV) in 38 lines counted from another element's or from a metal's Fermi level. Our marks are 25% with nine right signs in ten for each of the first two groups, and 0.5 eV for the third. By those, the first misses. Without GeO₂'s values, whose miss led us to change Ge's PAW file, the first group was 0.29 eV (26.6%) off, and the first misses. 49 more measured values have no calculated one. A measured peak's assignment to a bonding is itself often inferred, and some were measured on another shell, as Ga's and Ge's 3d. Of the shifts in the first two groups, O's 12 were 0.50 eV (32.1%) off. As a test of the frozen core, HSE06's shifts between gas molecules were set against all-electron ΔSCF in PySCF: O 1s was, on average over 15 shifts, 0.02 eV (1%) off. Each value is one atom's, in one small model, and atoms of one bonding differ by a few tenths of an eV in a glass. The core is frozen but for the hole."], "members": [{"member": "a vacancy of O, with 2 N in place of 2 O beside it (built at O142, O116 and O104), 1.1 Å into the amorphous InGaZn₄O₇ from interface 1: O201, 2.8 Å from the defect's centre, with bonds to two Zn, one Ga and one Hf", "note": "With the defect in charge 0, 31 bonds beyond the defect's own atoms have formed or broken, so the changes include a rearrangement of the stack.", "HSE06": -0.8}, {"member": "a vacancy of O, with NH (built at O142), 1.2 Å into the amorphous InGaZn₄O₇ from interface 1: O261, 4.7 Å from the defect's centre, with bonds to three In and one Zn", "HSE06": 0.06, "r²SCAN": 0.07, "PBEsol": 0.07}]}, {"quantity": "the change that the defect makes in an atom's Ga 2p binding energy, in eV, with the defect in charge +6", "methods_and_checks": ["XPS binding energies by ΔSCF in VASP 6.6.1, with plane waves to 420 eV and PAW potentials, in the screened hybrid HSE06, the meta-GGA r²SCAN and the GGA PBEsol, each self-consistent. A binding energy is the total energy with one core electron taken from one atom, less the ground state's, with the atoms held. The valence electrons relax about the hole. The hole is spherical and has no spin, and the other core electrons are frozen, so there are no multiplets, spin–orbit splittings, satellites or widths. The structures were relaxed beforehand in our DFT code's HSE06. The runs have the one k-point (¼, ¼, ¼). The electron leaves the cell, and the hole's periodic images are removed by this study's own solution of Komsa and Pasquarello's model, with the layers' calculated optical permittivities. That leaves a lone hole at its nearest interface, with the thick layer on each side going on for ever, and with any layer of under 8.5 Å between them as it is. No layer has free carriers. The defect has the lowest form that a search found near its site, from starts that were built by rule or proposed by learned potentials. It's named as it was built, and its bonds show what it became. Only a few of the added and near atoms have a hole. Most near ones were picked for a bond to an added atom or for the largest change of their potential in our DFT code, so they aren't typical. Each charge has the spin that a search for lower electronic states found in our DFT code, and keeps it with the hole. Of the charges that stayed at the defect, those given are up to three that HSE06 has lowest as the Fermi level crosses the upper half of the gap of amorphous InGaZn₄O₇, with the one at its top, and the neutral one of a bare O vacancy. None under −4 was tried, and those over +4 only for some impurities and added protons. The defect's own images are removed by that model too, with static permittivities, and its cell is lined up with the clean stack at the far atoms. Each binding energy is calculated as a difference from the same line in a gas. A shift uses no measured value. The valence edge of amorphous InGaZn₄O₇ is its bulk's, at the layer's middle in the clean stack, in each functional's own bands, and a crystal's includes spin–orbit coupling. Its distance from this cell's last filled level is our DFT code's, with r²SCAN's for PBEsol. A measurement from the Fermi level is higher by that level's height over the edge. Against measurements, this study's HSE06 values (r²SCAN's at metals) were off on average by 0.32 eV (28.4%) in 55 shifts of atoms at interfaces or defects (with the right sign in 50 of the 51 of 0.3 eV or more), 0.33 eV (12.1%) in 16 shifts between layers (with the right sign in 16 of the 16 of 0.3 eV or more) and 0.42 eV (42% of a typical shift of 1 eV) in 38 lines counted from another element's or from a metal's Fermi level. Our marks are 25% with nine right signs in ten for each of the first two groups, and 0.5 eV for the third. By those, the first misses. Without GeO₂'s values, whose miss led us to change Ge's PAW file, the first group was 0.29 eV (26.6%) off, and the first misses. 49 more measured values have no calculated one. A measured peak's assignment to a bonding is itself often inferred, and some were measured on another shell, as Ga's and Ge's 3d. Of the shifts in the first two groups, Ga's 6 were 0.39 eV (55%) off, too small. As a test of the frozen core, HSE06's shifts between gas molecules were set against all-electron ΔSCF in PySCF: Ga 2p was, on average over 2 shifts, 0.08 eV (5%) too large. Each value is one atom's, in one small model, and atoms of one bonding differ by a few tenths of an eV in a glass. The core is frozen but for the hole."], "members": [{"member": "a vacancy of O, with 2 N in place of 2 O beside it (built at O142, O116 and O104), 1.3 Å into the amorphous InGaZn₄O₇ from interface 1: Ga6, bonded to the added N, with bonds to three O and one N", "note": "With the defect in charge +6, the defect has rebonded, and left the site at which it was built; O201 lies 1.7 Å from its own site in the clean stack; N264 lies 1.5 Å from the site of O116, on which it was put; 43 bonds beyond the defect's own atoms have formed or broken, so the changes include a rearrangement of the stack. "}, {"member": "a vacancy of O, with NH (built at O142), 1.6 Å into the amorphous InGaZn₄O₇ from interface 1: Ga6, 3.3 Å from the defect's centre, with bonds to six O", "note": "With the defect in charge +6, the group has come apart, as H265 has left it; O254 has moved onto the site of O142; 44 bonds beyond the defect's own atoms have formed or broken, so the changes include a rearrangement of the stack; the far atoms' levels scatter by up to 0.22 eV about the model of its charge (22% of a shift of 1 eV), so the correction and line-up that all its values share are less sure. "}]}]}